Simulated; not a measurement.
{"formula": "CoTiRuO6", "space_group": "P-31c", "property": "Mössbauer parameters", "of": {"nucleus": "99Ru"}, "method": {"name": "r²SCAN", "program": "dft", "known_error": "In our tests its isomer shifts missed 11 measured ones by 0.06 mm/s on average, of a range of 1.9."}, "notes": ["The parameters are for atoms at rest. Velocities are for the γ ray of 89.4 keV. They are calculated without the U, on the structure and in the magnetic order that r²SCAN+U gave. The coupling is eQVzz, for the excited level's tabulated quadrupole moment Q of +231 mb (Stone, IAEA, INDC(NDS)-0833, 2021).", "The hyperfine field rests on the calculated magnetic order, leaves out its orbital and dipolar parts, which can be as large, and isn't given as a value. In our tests on two oxides, with parallel spins, it was 0.9 and 2.9 times the measured one.", "The isomer shift is against Ru metal, from the density at the nucleus by a straight line that is fitted to the measured shifts of 11 sites. Four of those are complex ions, which we calculated in salts of our own choice. We haven't compared this nucleus's calculated couplings with measured ones.", "The gradients are those of the magnetic state, whose order, uneven filling of the orbitals or slight distortion can give a site a gradient or an asymmetry that the structure's symmetry forbids.", "The gradient at Ru depends on how its open d shell is filled, which spin–orbit coupling, left out here, can change. In our tests on four salts of Fe with nearly degenerate d orbitals, the splittings were mostly 1.6 to 3 times too large.", "The remaining notes are on the crystal's structure and ground state.", "r²SCAN+U can choose the wrong magnetic order, or give one to a crystal that really has none."], "caution": "The crystal's structure or ground state is in some doubt; see the notes after the results.", "structure": {"cell": {"a": 4.99, "c": 8.684}, "sites": [["Co", "2b", 0, 0, 0], ["Ti", "2c", "1/3", "2/3", 0.25], ["Ru", "2d", "2/3", "1/3", 0.25], ["O", "12i", 0.0043, 0.3495, 0.6294]], "relaxed_in": "r²SCAN+U (U = 2.3 eV on Co and 1.4 eV on Ti)", "starting_structure": "a calculated one from the Alexandria database"}, "values": {"sites": {"Ru": {"isomer_shift_mm_per_s": 0.14, "quadrupole_coupling_mm_per_s": 0.28, "Vzz_1e21_V_per_m2": 3.59, "asymmetry": 0, "Vzz_axis": "along c", "contact_hyperfine_field_T": null}}}, "ground_state": {"method": "r²SCAN+U", "program": "dft", "energy_above_hull_meV_per_atom": 95, "magnetic_order": "ferrimagnetic"}, "notes_on_the_results": {"notes": ["At Ru the calculation gives a contact hyperfine field of +39.0 T, counted as positive along the crystal's net spin moment.", "By Löwdin's projections, Ru's d orbitals hold 5.96 electrons, and dxy + dx²−y² − (dxz + dyz)/2 − dz² is +0.03, with z along the axis of Vzz. These counts move charge from anions to cations, so they compare only between sites with like neighbours, and to about 0.03 electron. A positive imbalance makes Vzz more positive, but uneven p orbitals, which aren't counted, often outweigh it.", "The remaining notes are on the crystal's structure and ground state.", "The Co and Ru ions lie on a symmetry axis and, by a rough count from the net moment, may have their d level partly filled, and no run started from a Jahn–Teller distortion that alternates from ion to ion. So r²SCAN+U could have missed a gap that needs such a distortion, or an order of the orbitals or charges.", "The electrons with a U may settle in several states, and this is the lowest that a search found in this cell.", "The crystal comes out as a metal with its U, which suits insulators: a U favours moments, and an order of charges or orbitals that would open a gap can be missed.", "The ground state leaves out spin–orbit coupling, which is strong on Ru, and can change or remove the moments, and with them the order and any gap."]}, "run_times": {"this_property": ["r²SCAN single point (18 atoms, 75 k-points, spin-polarised): 25 s on 4 vCPUs (Intel Xeon).", "r²SCAN single point, 2 runs (18 atoms, 600 k-points, spin-polarised): 41 to 51 s each on 16 vCPUs.", "r²SCAN single point with electric field gradients, 2 runs (18 atoms, spin-polarised): 46 s (600 k-points) and 67 s (1,296 k-points) on 16 vCPUs (Intel Xeon).", "Together these used 56 vCPU-minutes."]}}